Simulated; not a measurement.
{"material": "amorphous Y₀.₉Zn₀.₁O₁.₄₅ on GaN", "family": "amorphous insulators on GaN and silicon carbide", "design": {"channel": "GaN", "host": "Y", "guest": "Zn", "share": 0.1, "nitrogen": 0}, "what": "one periodic stack of amorphous Y₀.₉Zn₀.₁O₁.₄₅ and GaN(0001), with two interfaces", "formula": "Ga120Y38Zn4H18N120O70", "method": "Quenched from the melt with the learned potential PET-MAD, and partly relaxed in r²SCAN with the channel's inner planes held. The barriers use this stack's line-up, HSE06 edges for the channel, and dielectric-dependent PBE0 edges for the vibrating glass. The channel is two mirrored halves, whose backs are capped with hydrogen and face each other across a gap.", "check_against_measurements": {"summary": "Barriers for holes were compared with 18 photoemission values from three groups, mostly of simple oxides on GaN. A change of insulator within one group's values was 0.63 eV off, against 1.03 eV for predicting no change, but among the metal oxides alone it was hardly better than predicting no change. Barriers for electrons failed the same check (1.6 eV off, no better than no change), and oxynitrides, the interface's own dipole and the other properties are unchecked.", "properties": {"barrier for holes": {"bar": "missed, with an error in a change of 0.63 eV, where 0.5 was allowed and predicting no change gives 1.03", "least_change_taken_as_resolved": "0.65 eV"}}, "failed": {"barrier for electrons": "an error in a change of 1.63 eV, against a bar of 0.50 and 1.60 for predicting no change"}}, "known_limit": "Against 12 measured cases on GaN and SiC, ten of this method's conduction edges were within about 0.8 eV, as often high as low. MgO's was about 3 eV too low, and that of an oxide of Al and Ti 1.5 eV too high. So a change in the barrier for electrons between insulators was no better than predicting none.", "caveats": ["By our own rule, a cell is partly crystallised if its cations' strongest Bragg peak is over half a perfect crystal's. Glassy ones have 0.15 to 0.4 of it, and some lie between.", "The hybrid's gaps of these glasses can miss those of real films by about 2 eV either way. Silica's is 9.9 eV against a measured 8.9 (Afanas'ev and Stesmans, 2000), and MgO's barriers on GaN are 2.3 eV for holes and 0.1 for electrons, against a measured 1.2 and 2.8 (Supardan and colleagues, 2019)."], "quench_ps": 13.8, "partly_crystallised": false, "strongest_bragg_peak_of_the_cations": 0.3, "barriers_ev": {"electrons": 0.52, "holes": 1.746}, "r2scan_gap_at_one_k_point_ev": 2.361, "largest_force_left_ev_angstrom": 0.043, "structure_from_learned_potential": {"lattice_angstrom": [[9.567, 5.524, 0.0], [-9.567, 5.524, 0.0], [0.0, 0.0, 45.749]], "sites_fractional": [["Ga", 0.0064, 0.5061, 0.615], ["Ga", 0.1677, 0.8416, 0.613], ["Ga", 0.0028, 0.0118, 0.6138], ["Ga", 0.1716, 0.3401, 0.6134], ["Ga", 0.3391, 0.6749, 0.6131], ["Ga", 0.3393, 0.174, 0.6122], ["Ga", 0.5098, 0.5085, 0.6147], ["Ga", 0.6681, 0.8408, 0.6147], ["Ga", 0.4971, 0.004, 0.6111], ["Ga", 0.6697, 0.3415, 0.6134], ["Ga", 0.8386, 0.6747, 0.6135], ["Ga", 0.8246, 0.1669, 0.6117], ["N", 0.1704, 0.6733, 0.5997], ["N", 0.3322, 0.0049, 0.598], ["N", 0.1707, 0.1742, 0.5994], ["N", 0.339, 0.5058, 0.6002], ["N", 0.5037, 0.8395, 0.5988], ["N", 0.505, 0.3418, 0.5986], ["N", 0.6719, 0.6755, 0.6], ["N", 0.833, 0.0045, 0.5989], ["N", 0.663, 0.1726, 0.5982], ["N", 0.8404, 0.5079, 0.6002], ["N", 0.0009, 0.8427, 0.5994], ["N", 0.0004, 0.3358, 0.6006], ["Ga", 0.1671, 0.6675, 0.557], ["Ga", 0.3329, 0.0004, 0.556], ["Ga", 0.1669, 0.1672, 0.5567], ["Ga", 0.3346, 0.5006, 0.5571], ["Ga", 0.5009, 0.8339, 0.5564], ["Ga", 0.5009, 0.3347, 0.5565], ["Ga", 0.6673, 0.6679, 0.5571], ["Ga", 0.833, 0.9998, 0.5566], ["Ga", 0.6661, 0.1676, 0.556], ["Ga", 0.8345, 0.5011, 0.5571], ["Ga", 0.9999, 0.8345, 0.5568], ["Ga", 0.0003, 0.3339, 0.5571], ["N", 0.0, 0.5, 0.5425], ["N", 0.1667, 0.8333, 0.5425], ["N", 0.0, 0.0, 0.5425], ["N", 0.1667, 0.3333, 0.5425], ["N", 0.3333, 0.6667, 0.5425], ["N", 0.3333, 0.1667, 0.5425], ["N", 0.5, 0.5, 0.5425], ["N", 0.6667, 0.8333, 0.5425], ["N", 0.5, 0.0, 0.5425], ["N", 0.6667, 0.3333, 0.5425], ["N", 0.8333, 0.6667, 0.5425], ["N", 0.8333, 0.1667, 0.5425], ["Ga", 0.0, 0.5, 0.4997], ["Ga", 0.1667, 0.8333, 0.4997], ["Ga", 0.0, 0.0, 0.4997], ["Ga", 0.1667, 0.3333, 0.4997], ["Ga", 0.3333, 0.6667, 0.4997], ["Ga", 0.3333, 0.1667, 0.4997], ["Ga", 0.5, 0.5, 0.4997], ["Ga", 0.6667, 0.8333, 0.4997], ["Ga", 0.5, 0.0, 0.4997], ["Ga", 0.6667, 0.3333, 0.4997], ["Ga", 0.8333, 0.6667, 0.4997], ["Ga", 0.8333, 0.1667, 0.4997], ["N", 0.1667, 0.6667, 0.4858], ["N", 0.3333, 1.0, 0.4858], ["N", 0.1667, 0.1667, 0.4858], ["N", 0.3333, 0.5, 0.4858], ["N", 0.5, 0.8333, 0.4858], ["N", 0.5, 0.3333, 0.4858], ["N", 0.6667, 0.6667, 0.4858], ["N", 0.8333, 1.0, 0.4858], ["N", 0.6667, 0.1667, 0.4858], ["N", 0.8333, 0.5, 0.4858], ["N", 0.0, 0.8333, 0.4858], ["N", 1.0, 0.3333, 0.4858], ["Ga", 0.1667, 0.6667, 0.443], ["Ga", 0.3333, 1.0, 0.443], ["Ga", 0.1667, 0.1667, 0.443], ["Ga", 0.3333, 0.5, 0.443], ["Ga", 0.5, 0.8333, 0.443], ["Ga", 0.5, 0.3333, 0.443], ["Ga", 0.6667, 0.6667, 0.443], ["Ga", 0.8333, 1.0, 0.443], ["Ga", 0.6667, 0.1667, 0.443], ["Ga", 0.8333, 0.5, 0.443], ["Ga", 0.0, 0.8333, 0.443], ["Ga", 1.0, 0.3333, 0.443], ["N", 0.0, 0.5, 0.429], ["N", 0.1667, 0.8333, 0.429], ["N", 0.0, 0.0, 0.429], ["N", 0.1667, 0.3333, 0.429], ["N", 0.3333, 0.6667, 0.429], ["N", 0.3333, 0.1667, 0.429], ["N", 0.5, 0.5, 0.429], ["N", 0.6667, 0.8333, 0.429], ["N", 0.5, 0.0, 0.429], ["N", 0.6667, 0.3333, 0.429], ["N", 0.8333, 0.6667, 0.429], ["N", 0.8333, 0.1667, 0.429], ["Ga", 0.0, 0.5, 0.3862], ["Ga", 0.1667, 0.8333, 0.3862], ["Ga", 0.0, 0.0, 0.3862], ["Ga", 0.1667, 0.3333, 0.3862], ["Ga", 0.3333, 0.6667, 0.3862], ["Ga", 0.3333, 0.1667, 0.3862], ["Ga", 0.5, 0.5, 0.3862], ["Ga", 0.6667, 0.8333, 0.3862], ["Ga", 0.5, 0.0, 0.3862], ["Ga", 0.6667, 0.3333, 0.3862], ["Ga", 0.8333, 0.6667, 0.3862], ["Ga", 0.8333, 0.1667, 0.3862], ["N", 0.1667, 0.6667, 0.3722], ["N", 0.3333, 1.0, 0.3722], ["N", 0.1667, 0.1667, 0.3722], ["N", 0.3333, 0.5, 0.3722], ["N", 0.5, 0.8333, 0.3722], ["N", 0.5, 0.3333, 0.3722], ["N", 0.6667, 0.6667, 0.3722], ["N", 0.8333, 1.0, 0.3722], ["N", 0.6667, 0.1667, 0.3722], ["N", 0.8333, 0.5, 0.3722], ["N", 0.0, 0.8333, 0.3722], ["N", 1.0, 0.3333, 0.3722], ["H", 0.3333, 1.0, 0.3499], ["H", 0.1667, 0.1667, 0.3499], ["H", 0.3333, 0.5, 0.3499], ["H", 0.5, 0.8333, 0.3499], ["H", 0.6667, 0.6667, 0.3499], ["H", 0.6667, 0.1667, 0.3499], ["H", 0.8333, 0.5, 0.3499], ["H", 0.0, 0.8333, 0.3499], ["H", 1.0, 0.3333, 0.3499], ["Ga", 0.0083, 0.5007, 0.9978], ["Ga", 0.1696, 0.8282, 0.9985], ["Ga", 0.0069, 0.9985, 0.9995], ["Ga", 0.1695, 0.3314, 0.9995], ["Ga", 0.3508, 0.6611, 0.001], ["Ga", 0.3391, 0.1649, 0.0002], ["Ga", 0.495, 0.4832, 0.9989], ["Ga", 0.6757, 0.8459, 0.0003], ["Ga", 0.4941, 0.9918, 0.0008], ["Ga", 0.672, 0.3205, 0.9987], ["Ga", 0.83, 0.6631, 0.0006], ["Ga", 0.8394, 0.1641, 0.0017], ["N", 0.1777, 0.6647, 0.0123], ["N", 0.3301, 0.9947, 0.0144], ["N", 0.1717, 0.1663, 0.0138], ["N", 0.3368, 0.4907, 0.015], ["N", 0.5064, 0.8335, 0.0154], ["N", 0.5089, 0.3285, 0.0141], ["N", 0.6605, 0.6639, 0.0118], ["N", 0.8437, 0.0002, 0.0153], ["N", 0.6669, 0.1556, 0.0148], ["N", 0.8366, 0.496, 0.0122], ["N", 0.0018, 0.8272, 0.0134], ["N", 0.0041, 0.3351, 0.0139], ["Ga", 0.1681, 0.6665, 0.0558], ["Ga", 0.3325, 0.9992, 0.0568], ["Ga", 0.1673, 0.1669, 0.0563], ["Ga", 0.3337, 0.4985, 0.057], ["Ga", 0.501, 0.8338, 0.0573], ["Ga", 0.5014, 0.3329, 0.0565], ["Ga", 0.6649, 0.6661, 0.0559], ["Ga", 0.8347, 0.9999, 0.0573], ["Ga", 0.6664, 0.1653, 0.0569], ["Ga", 0.8338, 0.4988, 0.0558], ["Ga", 0.0007, 0.833, 0.0563], ["Ga", 0.0011, 0.3343, 0.0565], ["N", 0.0, 0.5, 0.0708], ["N", 0.1667, 0.8333, 0.0708], ["N", 0.0, 0.0, 0.0708], ["N", 0.1667, 0.3333, 0.0708], ["N", 0.3333, 0.6667, 0.0708], ["N", 0.3333, 0.1667, 0.0708], ["N", 0.5, 0.5, 0.0708], ["N", 0.6667, 0.8333, 0.0708], ["N", 0.5, 0.0, 0.0708], ["N", 0.6667, 0.3333, 0.0708], ["N", 0.8333, 0.6667, 0.0708], ["N", 0.8333, 0.1667, 0.0708], ["Ga", 0.0, 0.5, 0.1135], ["Ga", 0.1667, 0.8333, 0.1135], ["Ga", 0.0, 0.0, 0.1135], ["Ga", 0.1667, 0.3333, 0.1135], ["Ga", 0.3333, 0.6667, 0.1135], ["Ga", 0.3333, 0.1667, 0.1135], ["Ga", 0.5, 0.5, 0.1135], ["Ga", 0.6667, 0.8333, 0.1135], ["Ga", 0.5, 0.0, 0.1135], ["Ga", 0.6667, 0.3333, 0.1135], ["Ga", 0.8333, 0.6667, 0.1135], ["Ga", 0.8333, 0.1667, 0.1135], ["N", 0.1667, 0.6667, 0.1275], ["N", 0.3333, 1.0, 0.1275], ["N", 0.1667, 0.1667, 0.1275], ["N", 0.3333, 0.5, 0.1275], ["N", 0.5, 0.8333, 0.1275], ["N", 0.5, 0.3333, 0.1275], ["N", 0.6667, 0.6667, 0.1275], ["N", 0.8333, 1.0, 0.1275], ["N", 0.6667, 0.1667, 0.1275], ["N", 0.8333, 0.5, 0.1275], ["N", 0.0, 0.8333, 0.1275], ["N", 1.0, 0.3333, 0.1275], ["Ga", 0.1667, 0.6667, 0.1703], ["Ga", 0.3333, 1.0, 0.1703], ["Ga", 0.1667, 0.1667, 0.1703], ["Ga", 0.3333, 0.5, 0.1703], ["Ga", 0.5, 0.8333, 0.1703], ["Ga", 0.5, 0.3333, 0.1703], ["Ga", 0.6667, 0.6667, 0.1703], ["Ga", 0.8333, 1.0, 0.1703], ["Ga", 0.6667, 0.1667, 0.1703], ["Ga", 0.8333, 0.5, 0.1703], ["Ga", 0.0, 0.8333, 0.1703], ["Ga", 1.0, 0.3333, 0.1703], ["N", 0.0, 0.5, 0.1843], ["N", 0.1667, 0.8333, 0.1843], ["N", 0.0, 0.0, 0.1843], ["N", 0.1667, 0.3333, 0.1843], ["N", 0.3333, 0.6667, 0.1843], ["N", 0.3333, 0.1667, 0.1843], ["N", 0.5, 0.5, 0.1843], ["N", 0.6667, 0.8333, 0.1843], ["N", 0.5, 0.0, 0.1843], ["N", 0.6667, 0.3333, 0.1843], ["N", 0.8333, 0.6667, 0.1843], ["N", 0.8333, 0.1667, 0.1843], ["Ga", 0.0, 0.5, 0.2271], ["Ga", 0.1667, 0.8333, 0.2271], ["Ga", 0.0, 0.0, 0.2271], ["Ga", 0.1667, 0.3333, 0.2271], ["Ga", 0.3333, 0.6667, 0.2271], ["Ga", 0.3333, 0.1667, 0.2271], ["Ga", 0.5, 0.5, 0.2271], ["Ga", 0.6667, 0.8333, 0.2271], ["Ga", 0.5, 0.0, 0.2271], ["Ga", 0.6667, 0.3333, 0.2271], ["Ga", 0.8333, 0.6667, 0.2271], ["Ga", 0.8333, 0.1667, 0.2271], ["N", 0.1667, 0.6667, 0.2411], ["N", 0.3333, 1.0, 0.2411], ["N", 0.1667, 0.1667, 0.2411], ["N", 0.3333, 0.5, 0.2411], ["N", 0.5, 0.8333, 0.2411], ["N", 0.5, 0.3333, 0.2411], ["N", 0.6667, 0.6667, 0.2411], ["N", 0.8333, 1.0, 0.2411], ["N", 0.6667, 0.1667, 0.2411], ["N", 0.8333, 0.5, 0.2411], ["N", 0.0, 0.8333, 0.2411], ["N", 1.0, 0.3333, 0.2411], ["H", 0.3333, 1.0, 0.2634], ["H", 0.1667, 0.1667, 0.2634], ["H", 0.3333, 0.5, 0.2634], ["H", 0.5, 0.8333, 0.2634], ["H", 0.6667, 0.6667, 0.2634], ["H", 0.6667, 0.1667, 0.2634], ["H", 0.8333, 0.5, 0.2634], ["H", 0.0, 0.8333, 0.2634], ["H", 1.0, 0.3333, 0.2634], ["O", 0.6534, 0.3856, 0.8481], ["Y", 0.9541, 0.6515, 0.9345], ["Y", 0.9956, 0.3196, 0.9343], ["O", 0.5132, 0.8515, 0.7442], ["Y", 0.3259, 0.7576, 0.9366], ["O", 0.3071, 0.571, 0.9026], ["O", 0.4929, 0.4526, 0.9567], ["Y", 0.0947, 0.8747, 0.864], ["O", 0.536, 0.5098, 0.6547], ["O", 0.9216, 0.9088, 0.7666], ["O", 0.9667, 0.9809, 0.8535], ["O", 0.9884, 0.0407, 0.6535], ["Y", 0.8875, 0.9683, 0.9236], ["Y", 0.0313, 0.683, 0.6819], ["Y", 0.8644, 0.8662, 0.8142], ["O", 0.2558, 0.7923, 0.7036], ["O", 0.5365, 0.0771, 0.7043], ["Y", 0.2549, 0.4056, 0.8058], ["O", 0.2245, 0.3106, 0.8494], ["O", 0.3601, 0.6856, 0.6533], ["O", 0.32, 0.0657, 0.7594], ["O", 0.6713, 0.2688, 0.9599], ["Y", 0.0944, 0.3493, 0.7377], ["Y", 0.653, 0.0623, 0.9372], ["O", 0.5837, 0.1577, 0.8986], ["O", 0.7689, 0.169, 0.7616], ["O", 0.823, 0.1192, 0.9029], ["Y", 0.4996, 0.857, 0.6802], ["O", 0.6797, 0.3488, 0.6536], ["O", 0.1876, 0.2582, 0.7666], ["O", 0.4767, 0.9976, 0.6514], ["Y", 0.0036, 0.1905, 0.8663], ["O", 0.7158, 0.7939, 0.7181], ["O", 0.0022, 0.3914, 0.8872], ["O", 0.5102, 0.4835, 0.8884], ["Y", 0.2602, 0.6928, 0.744], ["O", 0.7101, 0.6662, 0.8322], ["O", 0.2617, 0.7829, 0.7869], ["O", 0.9658, 0.1073, 0.7188], ["Zn", 0.7264, 0.1151, 0.8055], ["Y", 0.0501, 0.6285, 0.8051], ["O", 0.2812, 0.1718, 0.7099], ["O", 0.0285, 0.9999, 0.9598], ["O", 0.7118, 0.7526, 0.9024], ["O", 0.9354, 0.3384, 0.7092], ["O", 0.8623, 0.5655, 0.7782], ["Y", 0.6152, 0.6723, 0.9455], ["Y", 0.3132, 0.0156, 0.6816], ["O", 0.0108, 0.8491, 0.7108], ["Y", 0.967, 0.2149, 0.6754], ["O", 0.0892, 0.1872, 0.9108], ["Y", 0.5361, 0.0795, 0.7519], ["Y", 0.8303, 0.3961, 0.7432], ["Zn", 0.2067, 0.5356, 0.6726], ["O", 0.3193, 0.0439, 0.8496], ["O", 0.004, 0.8488, 0.9079], ["Y", 0.2921, 0.983, 0.8028], ["Y", 0.6559, 0.4788, 0.8027], ["O", 0.5143, 0.0216, 0.8013], ["Y", 0.5101, 0.6301, 0.7368], ["Y", 0.8497, 0.8582, 0.6777], ["O", 0.2716, 0.5244, 0.7135], ["Y", 0.5551, 0.3126, 0.9299], ["O", 0.1561, 0.8574, 0.6527], ["Y", 0.3026, 0.3719, 0.9221], ["Y", 0.4761, 0.8001, 0.8004], ["O", 0.5143, 0.8628, 0.9074], ["Y", 0.8364, 0.6999, 0.7437], ["Y", 0.5104, 0.6927, 0.8803], ["O", 0.3603, 0.1719, 0.9606], ["O", 0.3503, 0.1833, 0.652], ["Zn", 0.6424, 0.1791, 0.67], ["O", 0.1563, 0.5244, 0.8252], ["O", 0.7871, 0.1537, 0.6515], ["O", 0.1635, 0.8166, 0.9568], ["O", 0.781, 0.4722, 0.9077], ["O", 0.3689, 0.5941, 0.7754], ["O", 0.4588, 0.9503, 0.9614], ["Y", 0.7747, 0.9755, 0.7493], ["O", 0.6406, 0.6113, 0.7683], ["O", 0.6104, 0.3057, 0.7612], ["Y", 0.1076, 0.0389, 0.7386], ["O", 0.0366, 0.5192, 0.6554], ["O", 0.0617, 0.5047, 0.76], ["O", 0.8253, 0.5472, 0.7103], ["O", 0.1785, 0.353, 0.6556], ["Y", 0.3597, 0.3508, 0.6786], ["Y", 0.7773, 0.3031, 0.8743], ["O", 0.8532, 0.1595, 0.9619], ["O", 0.6672, 0.8494, 0.6556], ["O", 0.8036, 0.6626, 0.9603], ["O", 0.178, 0.3564, 0.9598], ["O", 0.8307, 0.203, 0.8388], ["O", 0.9908, 0.64, 0.8555], ["O", 0.851, 0.683, 0.6549], ["O", 0.2409, 0.8137, 0.8922], ["O", 0.7107, 0.9254, 0.7971], ["O", 0.7072, 0.8846, 0.9593], ["Y", 0.4118, 0.2976, 0.753], ["O", 0.4268, 0.3508, 0.8049], ["Y", 0.2015, 0.0191, 0.9341], ["Y", 0.4069, 0.2828, 0.8579], ["Y", 0.7424, 0.5908, 0.8744], ["O", 0.069, 0.846, 0.8138], ["O", 0.4348, 0.7813, 0.8473], ["O", 0.3497, 0.2057, 0.9035], ["Zn", 0.6962, 0.5065, 0.6745], ["Y", 0.1598, 0.5869, 0.8696], ["Y", 0.4456, 0.9619, 0.8736], ["O", 0.4127, 0.6599, 0.963], ["O", 0.4915, 0.4467, 0.7172], ["O", 0.0213, 0.5153, 0.9565]]}, "structure_after_r2scan": {"lattice_angstrom": [[9.567, 5.524, 0.0], [-9.567, 5.524, 0.0], [0.0, 0.0, 45.749]], "sites_fractional": [["Ga", 0.0027, 0.5046, 0.615], ["Ga", 0.1639, 0.8393, 0.6131], ["Ga", 0.9994, 0.0101, 0.6141], ["Ga", 0.1681, 0.3386, 0.6136], ["Ga", 0.3358, 0.6732, 0.6134], ["Ga", 0.3358, 0.1719, 0.6122], ["Ga", 0.5058, 0.506, 0.6147], ["Ga", 0.6651, 0.8388, 0.614], ["Ga", 0.4934, 0.0014, 0.6113], ["Ga", 0.6661, 0.3387, 0.6135], ["Ga", 0.8353, 0.6733, 0.6134], ["Ga", 0.8211, 0.1646, 0.6118], ["N", 0.1674, 0.6716, 0.5998], ["N", 0.3289, 0.0029, 0.5981], ["N", 0.1674, 0.1729, 0.5996], ["N", 0.3358, 0.5044, 0.6004], ["N", 0.5003, 0.8375, 0.5988], ["N", 0.5018, 0.3397, 0.5988], ["N", 0.6683, 0.6729, 0.5999], ["N", 0.8304, 0.0032, 0.5988], ["N", 0.6597, 0.1703, 0.5983], ["N", 0.8366, 0.5058, 0.6003], ["N", 0.9979, 0.8414, 0.5995], ["N", 0.9972, 0.3342, 0.6008], ["Ga", 0.1668, 0.6674, 0.557], ["Ga", 0.3324, 0.0002, 0.5561], ["Ga", 0.1665, 0.1672, 0.5568], ["Ga", 0.3342, 0.5005, 0.5571], ["Ga", 0.5004, 0.8337, 0.5564], ["Ga", 0.5006, 0.3344, 0.5566], ["Ga", 0.6668, 0.6674, 0.557], ["Ga", 0.8329, 0.9998, 0.5566], ["Ga", 0.6655, 0.1674, 0.5561], ["Ga", 0.8341, 0.5009, 0.5572], ["Ga", 0.9996, 0.8346, 0.5568], ["Ga", 0.9999, 0.3337, 0.5571], ["N", 0.0, 0.5, 0.5425], ["N", 0.1667, 0.8333, 0.5425], ["N", 0.0, 0.0, 0.5425], ["N", 0.1667, 0.3333, 0.5425], ["N", 0.3333, 0.6667, 0.5425], ["N", 0.3333, 0.1667, 0.5425], ["N", 0.5, 0.5, 0.5425], ["N", 0.6667, 0.8333, 0.5425], ["N", 0.5, 0.0, 0.5425], ["N", 0.6667, 0.3333, 0.5425], ["N", 0.8333, 0.6667, 0.5425], ["N", 0.8333, 0.1667, 0.5425], ["Ga", 0.0, 0.5, 0.4997], ["Ga", 0.1667, 0.8333, 0.4997], ["Ga", 0.0, 0.0, 0.4997], ["Ga", 0.1667, 0.3333, 0.4997], ["Ga", 0.3333, 0.6667, 0.4997], ["Ga", 0.3333, 0.1667, 0.4997], ["Ga", 0.5, 0.5, 0.4997], ["Ga", 0.6667, 0.8333, 0.4997], ["Ga", 0.5, 0.0, 0.4997], ["Ga", 0.6667, 0.3333, 0.4997], ["Ga", 0.8333, 0.6667, 0.4997], ["Ga", 0.8333, 0.1667, 0.4997], ["N", 0.1667, 0.6667, 0.4858], ["N", 0.3333, 1.0, 0.4858], ["N", 0.1667, 0.1667, 0.4858], ["N", 0.3333, 0.5, 0.4858], ["N", 0.5, 0.8333, 0.4858], ["N", 0.5, 0.3333, 0.4858], ["N", 0.6667, 0.6667, 0.4858], ["N", 0.8333, 1.0, 0.4858], ["N", 0.6667, 0.1667, 0.4858], ["N", 0.8333, 0.5, 0.4858], ["N", 0.0, 0.8333, 0.4858], ["N", 1.0, 0.3333, 0.4858], ["Ga", 0.1667, 0.6667, 0.443], ["Ga", 0.3333, 1.0, 0.443], ["Ga", 0.1667, 0.1667, 0.443], ["Ga", 0.3333, 0.5, 0.443], ["Ga", 0.5, 0.8333, 0.443], ["Ga", 0.5, 0.3333, 0.443], ["Ga", 0.6667, 0.6667, 0.443], ["Ga", 0.8333, 1.0, 0.443], ["Ga", 0.6667, 0.1667, 0.443], ["Ga", 0.8333, 0.5, 0.443], ["Ga", 0.0, 0.8333, 0.443], ["Ga", 1.0, 0.3333, 0.443], ["N", 0.0, 0.5, 0.429], ["N", 0.1667, 0.8333, 0.429], ["N", 0.0, 0.0, 0.429], ["N", 0.1667, 0.3333, 0.429], ["N", 0.3333, 0.6667, 0.429], ["N", 0.3333, 0.1667, 0.429], ["N", 0.5, 0.5, 0.429], ["N", 0.6667, 0.8333, 0.429], ["N", 0.5, 0.0, 0.429], ["N", 0.6667, 0.3333, 0.429], ["N", 0.8333, 0.6667, 0.429], ["N", 0.8333, 0.1667, 0.429], ["Ga", 0.0, 0.5, 0.3862], ["Ga", 0.1667, 0.8333, 0.3862], ["Ga", 0.0, 0.0, 0.3862], ["Ga", 0.1667, 0.3333, 0.3862], ["Ga", 0.3333, 0.6667, 0.3862], ["Ga", 0.3333, 0.1667, 0.3862], ["Ga", 0.5, 0.5, 0.3862], ["Ga", 0.6667, 0.8333, 0.3862], ["Ga", 0.5, 0.0, 0.3862], ["Ga", 0.6667, 0.3333, 0.3862], ["Ga", 0.8333, 0.6667, 0.3862], ["Ga", 0.8333, 0.1667, 0.3862], ["N", 0.1667, 0.6667, 0.3722], ["N", 0.3333, 1.0, 0.3722], ["N", 0.1667, 0.1667, 0.3722], ["N", 0.3333, 0.5, 0.3722], ["N", 0.5, 0.8333, 0.3722], ["N", 0.5, 0.3333, 0.3722], ["N", 0.6667, 0.6667, 0.3722], ["N", 0.8333, 1.0, 0.3722], ["N", 0.6667, 0.1667, 0.3722], ["N", 0.8333, 0.5, 0.3722], ["N", 0.0, 0.8333, 0.3722], ["N", 1.0, 0.3333, 0.3722], ["H", 0.3333, 1.0, 0.3499], ["H", 0.1667, 0.1667, 0.3499], ["H", 0.3333, 0.5, 0.3499], ["H", 0.5, 0.8333, 0.3499], ["H", 0.6667, 0.6667, 0.3499], ["H", 0.6667, 0.1667, 0.3499], ["H", 0.8333, 0.5, 0.3499], ["H", 0.0, 0.8333, 0.3499], ["H", 1.0, 0.3333, 0.3499], ["Ga", 0.0049, 0.5006, 0.9977], ["Ga", 0.1657, 0.8276, 0.9986], ["Ga", 0.0042, 0.9982, 0.9998], ["Ga", 0.1659, 0.3307, 0.9993], ["Ga", 0.3477, 0.66, 0.0008], ["Ga", 0.3363, 0.1634, 0.0004], ["Ga", 0.4918, 0.4814, 0.9993], ["Ga", 0.6729, 0.8446, 0.0005], ["Ga", 0.4899, 0.9893, 0.001], ["Ga", 0.6691, 0.3193, 0.9987], ["Ga", 0.8269, 0.6623, 0.0005], ["Ga", 0.8353, 0.1622, 0.0014], ["N", 0.1752, 0.6642, 0.0121], ["N", 0.3268, 0.9933, 0.0146], ["N", 0.1696, 0.1663, 0.0137], ["N", 0.3337, 0.4897, 0.0149], ["N", 0.5037, 0.8317, 0.0154], ["N", 0.5065, 0.3271, 0.0141], ["N", 0.6577, 0.6627, 0.012], ["N", 0.8411, 0.9997, 0.0153], ["N", 0.6636, 0.1541, 0.0146], ["N", 0.8337, 0.4954, 0.0122], ["N", 0.9985, 0.8266, 0.0135], ["N", 0.0002, 0.3339, 0.0136], ["Ga", 0.1678, 0.6665, 0.0557], ["Ga", 0.3322, 0.9991, 0.0569], ["Ga", 0.1671, 0.167, 0.0563], ["Ga", 0.3333, 0.4983, 0.057], ["Ga", 0.5007, 0.8336, 0.0573], ["Ga", 0.5012, 0.3327, 0.0566], ["Ga", 0.6645, 0.6661, 0.056], ["Ga", 0.8346, 0.0001, 0.0573], ["Ga", 0.666, 0.165, 0.0568], ["Ga", 0.8334, 0.4988, 0.0558], ["Ga", 0.0003, 0.8329, 0.0563], ["Ga", 0.0005, 0.3341, 0.0563], ["N", 0.0, 0.5, 0.0708], ["N", 0.1667, 0.8333, 0.0708], ["N", 0.0, 0.0, 0.0708], ["N", 0.1667, 0.3333, 0.0708], ["N", 0.3333, 0.6667, 0.0708], ["N", 0.3333, 0.1667, 0.0708], ["N", 0.5, 0.5, 0.0708], ["N", 0.6667, 0.8333, 0.0708], ["N", 0.5, 0.0, 0.0708], ["N", 0.6667, 0.3333, 0.0708], ["N", 0.8333, 0.6667, 0.0708], ["N", 0.8333, 0.1667, 0.0708], ["Ga", 0.0, 0.5, 0.1135], ["Ga", 0.1667, 0.8333, 0.1135], ["Ga", 0.0, 0.0, 0.1135], ["Ga", 0.1667, 0.3333, 0.1135], ["Ga", 0.3333, 0.6667, 0.1135], ["Ga", 0.3333, 0.1667, 0.1135], ["Ga", 0.5, 0.5, 0.1135], ["Ga", 0.6667, 0.8333, 0.1135], ["Ga", 0.5, 0.0, 0.1135], ["Ga", 0.6667, 0.3333, 0.1135], ["Ga", 0.8333, 0.6667, 0.1135], ["Ga", 0.8333, 0.1667, 0.1135], ["N", 0.1667, 0.6667, 0.1275], ["N", 0.3333, 1.0, 0.1275], ["N", 0.1667, 0.1667, 0.1275], ["N", 0.3333, 0.5, 0.1275], ["N", 0.5, 0.8333, 0.1275], ["N", 0.5, 0.3333, 0.1275], ["N", 0.6667, 0.6667, 0.1275], ["N", 0.8333, 1.0, 0.1275], ["N", 0.6667, 0.1667, 0.1275], ["N", 0.8333, 0.5, 0.1275], ["N", 0.0, 0.8333, 0.1275], ["N", 1.0, 0.3333, 0.1275], ["Ga", 0.1667, 0.6667, 0.1703], ["Ga", 0.3333, 1.0, 0.1703], ["Ga", 0.1667, 0.1667, 0.1703], ["Ga", 0.3333, 0.5, 0.1703], ["Ga", 0.5, 0.8333, 0.1703], ["Ga", 0.5, 0.3333, 0.1703], ["Ga", 0.6667, 0.6667, 0.1703], ["Ga", 0.8333, 1.0, 0.1703], ["Ga", 0.6667, 0.1667, 0.1703], ["Ga", 0.8333, 0.5, 0.1703], ["Ga", 0.0, 0.8333, 0.1703], ["Ga", 1.0, 0.3333, 0.1703], ["N", 0.0, 0.5, 0.1843], ["N", 0.1667, 0.8333, 0.1843], ["N", 0.0, 0.0, 0.1843], ["N", 0.1667, 0.3333, 0.1843], ["N", 0.3333, 0.6667, 0.1843], ["N", 0.3333, 0.1667, 0.1843], ["N", 0.5, 0.5, 0.1843], ["N", 0.6667, 0.8333, 0.1843], ["N", 0.5, 0.0, 0.1843], ["N", 0.6667, 0.3333, 0.1843], ["N", 0.8333, 0.6667, 0.1843], ["N", 0.8333, 0.1667, 0.1843], ["Ga", 0.0, 0.5, 0.2271], ["Ga", 0.1667, 0.8333, 0.2271], ["Ga", 0.0, 0.0, 0.2271], ["Ga", 0.1667, 0.3333, 0.2271], ["Ga", 0.3333, 0.6667, 0.2271], ["Ga", 0.3333, 0.1667, 0.2271], ["Ga", 0.5, 0.5, 0.2271], ["Ga", 0.6667, 0.8333, 0.2271], ["Ga", 0.5, 0.0, 0.2271], ["Ga", 0.6667, 0.3333, 0.2271], ["Ga", 0.8333, 0.6667, 0.2271], ["Ga", 0.8333, 0.1667, 0.2271], ["N", 0.1667, 0.6667, 0.2411], ["N", 0.3333, 1.0, 0.2411], ["N", 0.1667, 0.1667, 0.2411], ["N", 0.3333, 0.5, 0.2411], ["N", 0.5, 0.8333, 0.2411], ["N", 0.5, 0.3333, 0.2411], ["N", 0.6667, 0.6667, 0.2411], ["N", 0.8333, 1.0, 0.2411], ["N", 0.6667, 0.1667, 0.2411], ["N", 0.8333, 0.5, 0.2411], ["N", 0.0, 0.8333, 0.2411], ["N", 1.0, 0.3333, 0.2411], ["H", 0.3333, 1.0, 0.2634], ["H", 0.1667, 0.1667, 0.2634], ["H", 0.3333, 0.5, 0.2634], ["H", 0.5, 0.8333, 0.2634], ["H", 0.6667, 0.6667, 0.2634], ["H", 0.6667, 0.1667, 0.2634], ["H", 0.8333, 0.5, 0.2634], ["H", 0.0, 0.8333, 0.2634], ["H", 1.0, 0.3333, 0.2634], ["O", 0.6329, 0.3818, 0.8484], ["Y", 0.9447, 0.6489, 0.9335], ["Y", 0.9823, 0.317, 0.9344], ["O", 0.4918, 0.8449, 0.7465], ["Y", 0.3124, 0.7532, 0.9369], ["O", 0.2902, 0.5698, 0.9029], ["O", 0.4835, 0.449, 0.9573], ["Y", 0.0753, 0.871, 0.8642], ["O", 0.5251, 0.5032, 0.655], ["O", 0.902, 0.9024, 0.7662], ["O", 0.9475, 0.9766, 0.8531], ["O", 0.9819, 0.0381, 0.6537], ["Y", 0.8762, 0.9677, 0.9244], ["Y", 0.0187, 0.679, 0.6822], ["Y", 0.8448, 0.859, 0.814], ["O", 0.2368, 0.7913, 0.7049], ["O", 0.5306, 0.0679, 0.7047], ["Y", 0.2323, 0.3976, 0.8061], ["O", 0.2063, 0.3048, 0.8496], ["O", 0.3526, 0.684, 0.6537], ["O", 0.3005, 0.0577, 0.76], ["O", 0.6633, 0.2672, 0.9598], ["Y", 0.079, 0.3494, 0.7383], ["Y", 0.6395, 0.0592, 0.9367], ["O", 0.5677, 0.1532, 0.8988], ["O", 0.7493, 0.1632, 0.762], ["O", 0.809, 0.1159, 0.9027], ["Y", 0.4981, 0.8529, 0.68], ["O", 0.672, 0.3435, 0.6538], ["O", 0.1649, 0.2497, 0.7667], ["O", 0.4717, 0.9931, 0.6515], ["Y", 0.9834, 0.1863, 0.8665], ["O", 0.6908, 0.7903, 0.7172], ["O", 0.9841, 0.3907, 0.8878], ["O", 0.4913, 0.4814, 0.8885], ["Y", 0.2424, 0.691, 0.7447], ["O", 0.6886, 0.6615, 0.8327], ["O", 0.2414, 0.7765, 0.788], ["O", 0.9462, 0.0967, 0.7181], ["Zn", 0.7084, 0.1098, 0.8059], ["Y", 0.0288, 0.6215, 0.8053], ["O", 0.2675, 0.1611, 0.7099], ["O", 0.0216, 0.0014, 0.96], ["O", 0.6963, 0.7495, 0.9024], ["O", 0.9193, 0.3317, 0.7097], ["O", 0.8403, 0.5593, 0.7781], ["Y", 0.6063, 0.668, 0.9454], ["Y", 0.3062, 0.0085, 0.6816], ["O", 0.9881, 0.8382, 0.7112], ["Y", 0.96, 0.2135, 0.6756], ["O", 0.0749, 0.1895, 0.9106], ["Y", 0.5167, 0.0729, 0.7524], ["Y", 0.8101, 0.3889, 0.7432], ["Zn", 0.1978, 0.5342, 0.6728], ["O", 0.2995, 0.0391, 0.85], ["O", 0.9903, 0.8493, 0.9084], ["Y", 0.2723, 0.9771, 0.8035], ["Y", 0.6354, 0.4754, 0.8031], ["O", 0.4941, 0.0151, 0.8018], ["Y", 0.4884, 0.6246, 0.7376], ["Y", 0.8394, 0.8571, 0.6781], ["O", 0.2533, 0.5256, 0.7143], ["Y", 0.5402, 0.3073, 0.9307], ["O", 0.1487, 0.8512, 0.6528], ["Y", 0.2886, 0.3713, 0.9216], ["Y", 0.4577, 0.7945, 0.8005], ["O", 0.4983, 0.861, 0.9071], ["Y", 0.8135, 0.6921, 0.7434], ["Y", 0.4941, 0.6908, 0.8804], ["O", 0.3526, 0.1638, 0.9608], ["O", 0.3426, 0.177, 0.652], ["Zn", 0.6351, 0.1736, 0.6703], ["O", 0.1324, 0.5151, 0.8256], ["O", 0.7816, 0.15, 0.6516], ["O", 0.153, 0.8145, 0.9571], ["O", 0.7625, 0.4697, 0.908], ["O", 0.345, 0.5853, 0.7759], ["O", 0.4499, 0.945, 0.9619], ["Y", 0.756, 0.9702, 0.7494], ["O", 0.6231, 0.6145, 0.7693], ["O", 0.5901, 0.3001, 0.7612], ["Y", 0.0887, 0.0306, 0.738], ["O", 0.0278, 0.5171, 0.6556], ["O", 0.0415, 0.5016, 0.7602], ["O", 0.8063, 0.5401, 0.7103], ["O", 0.1725, 0.3516, 0.6559], ["Y", 0.3487, 0.3418, 0.6786], ["Y", 0.7602, 0.3023, 0.8747], ["O", 0.8408, 0.1537, 0.9615], ["O", 0.6602, 0.8462, 0.6547], ["O", 0.7981, 0.6614, 0.9602], ["O", 0.1664, 0.3541, 0.9597], ["O", 0.8118, 0.2009, 0.8392], ["O", 0.9712, 0.6356, 0.8563], ["O", 0.8424, 0.6822, 0.6549], ["O", 0.2227, 0.8106, 0.8928], ["O", 0.6931, 0.9209, 0.7974], ["O", 0.6988, 0.8794, 0.9596], ["Y", 0.3894, 0.2884, 0.7538], ["O", 0.4062, 0.3456, 0.8048], ["Y", 0.1906, 0.0153, 0.9341], ["Y", 0.3886, 0.278, 0.8583], ["Y", 0.7232, 0.5869, 0.8747], ["O", 0.0492, 0.8389, 0.8141], ["O", 0.4129, 0.775, 0.8476], ["O", 0.3344, 0.2033, 0.904], ["Zn", 0.687, 0.5031, 0.6738], ["Y", 0.1426, 0.5841, 0.8698], ["Y", 0.4272, 0.9575, 0.8736], ["O", 0.4043, 0.6578, 0.9624], ["O", 0.4665, 0.4394, 0.7186], ["O", 0.012, 0.5148, 0.9564]]}, "definitions": "The barrier for holes is the channel's valence edge less the insulator's, and that for electrons is the insulator's conduction edge less the channel's. By our own rule, the glass's valence edge passes over one filled level for every 20 anions, which in oxides usually puts it 0.2 to 0.7 eV under the highest, and with nitrogen can put it further. Its conduction edge passes over up to as many empty levels that are spread over fewer than ten atoms.", "run_times": ["r²SCAN and HSE06 on the channel's crystal (4 atoms): 11 s on 16 vCPUs (Intel Xeon).", "melt, quench and vibrations of the glass with PET-MAD, 6 runs (98 atoms): 1,544 to 2,130 s each on 4 vCPUs (AMD EPYC).", "r²SCAN relaxation of the glass in the DFT code, 6 runs (98 atoms): 142 to 667 s each on 16 vCPUs (Intel Xeon).", "levels of the glass in the DFT code, once with HSE06 and twice with dielectric-dependent PBE0, 6 runs (98 atoms): 354 to 741 s each on 16 vCPUs (Intel Xeon).", "melt and quench of the insulator on the channel with PET-MAD, 10 runs (280 atoms): 936 to 2,673 s each on 16 vCPUs (AMD EPYC, Intel Xeon).", "r²SCAN relaxation of the stack in the DFT code, 10 runs (370 atoms): 285 to 1,100 s each on 16 vCPUs (Intel Xeon)."]}